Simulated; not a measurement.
{"formula": "CsLiNpBr6", "space_group": "P-31c", "property": "electric field gradients and quadrupole couplings", "method": {"name": "r²SCAN+U (U = 1 eV on Np)", "program": "dft", "known_error": "In our tests on 74 crystals, none a known magnet or with a U, 83 quadrupole couplings lay typically 10% from the measured ones, but small ones can be far off, and in four salts with nearly degenerate d orbitals Fe's Mössbauer splittings were mostly 1.6 to 3 times too large."}, "notes": ["The gradients are for atoms at rest. Vzz is the tensor's principal value of largest size. A coupling is the size of eQVzz/h, for the isotope's tabulated quadrupole moment Q (Stone, IAEA, INDC(NDS)-0833, 2021).", "Spin–orbit coupling is left out, which can move the gradients at and beside Np. In our tests it moved some heavy elements' by next to nothing, and Bi's in Bi₂Se₃ by over half.", "The gradients are those of the magnetic state, whose order, uneven filling of the orbitals or slight distortion can give a site a gradient or an asymmetry that the structure's symmetry forbids. Where it makes a site's atoms differ, the largest is given. An NQR line leaves out the hyperfine field of that order, which would split it.", "The remaining notes are on the crystal's structure and ground state.", "The ground state's moments on neptunium are the spins alone, without the orbital moments that spin–orbit coupling brings. The real moments on neptunium, and their order, may be quite different, or they may vanish.", "With spin–orbit coupling a gap in r²SCAN+U is usually too narrow, so it needn't be nearer the real one than the gap without.", "r²SCAN+U can choose the wrong magnetic order, or give one to a crystal that really has none."], "caution": "The crystal's structure or ground state is in some doubt; see the notes after the results.", "structure": {"cell": {"a": 7.124, "c": 16.564}, "sites": [["Cs", "2b", 0, 0, 0], ["Li", "2c", "1/3", "2/3", 0.25], ["Np", "2d", "2/3", "1/3", 0.25], ["Br", "12i", -0.0005, 0.3632, 0.6542]], "relaxed_in": "r²SCAN+U (U = 1 eV on Np)", "starting_structure": "a calculated one from the Alexandria database"}, "values": {"sites": {"Cs": {"Vzz_1e21_V_per_m2": -5.06, "asymmetry": 0.0, "isotope": "133Cs", "quadrupole_coupling_size_MHz": 0.42, "highest_NQR_line_MHz": 0.09}, "Li": {"Vzz_1e21_V_per_m2": 0.0}, "Np": {"Vzz_1e21_V_per_m2": null}, "Br": {"Vzz_1e21_V_per_m2": 10.7, "asymmetry": 0.59, "Vzz_axis": "towards a neighbouring Np", "isotope": "79Br", "quadrupole_coupling_size_MHz": 80.2, "highest_NQR_line_MHz": 42.4}}}, "ground_state": {"method": "r²SCAN+U", "program": "dft", "energy_above_hull_meV_per_atom": 30, "magnetic_order": "ferromagnetic", "kind_of_order_is_decided_in_this_method": false}, "notes_on_the_results": {"notes": ["In 10²¹ V/m², Vzz comes out as +0.34 (asymmetry 0.00) at Np. That isn't given as a value, since the f shell may be partly filled, and this calculation can't be relied on for which of its orbitals are filled.", "By Löwdin's projections, Br's p orbital along the axis of Vzz holds 1.70 electrons, and the two across it 1.84 each on average. These counts move charge from anions to cations, so they compare only between sites with like neighbours, and to about 0.03 electron. In our tests an imbalance of under 0.2 electron followed the gradient poorly.", "At Li, Vzz is under 0.005 in size, and is counted as zero.", "The remaining notes are on the crystal's structure and ground state.", "The magnetic order is undecided, since the lowest states are too close to rank with confidence. The spins lie 7.1 Å or more apart and hardly couple, so they would be paramagnetic at all but the lowest temperatures.", "The electrons with a U may settle in several states, and this is the lowest that a search found in this cell."]}, "run_times": {"this_property": ["r²SCAN+U single point with electric field gradients (18 atoms, 75 k-points, spin-polarised): 38 s on 16 vCPUs (Intel Xeon).", "r²SCAN+U single point (18 atoms, 75 k-points, spin-polarised): 50 s on 16 vCPUs (Intel Xeon).", "Together these used 23 vCPU-minutes."]}}